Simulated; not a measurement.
{"formula": "PbUO4", "space_group": "Pbcm", "property": "point defect", "of": {"defect": "Nb on U's site"}, "method": {"name": "DD-RSH-CAM supercell at one k-point, with the atoms held where r²SCAN left them after a search in PBEsol, and corrected for its size", "program": "VASP 6.6.1, with our DFT code for the band gap and the permittivities, and pydefect 0.10.1 for the correction", "known_error": "Four deep acceptors' levels were 0.4 to 1.2 eV deeper than measured."}, "notes": ["Charges from +1 to −1 were calculated, in a supercell of 48 atoms whose images lie 9.7 Å apart. There, at one mean-value k-point, away from Γ, VASP relaxed nine defect structures with PBEsol, and then, with r²SCAN, the best at each charge that the defect held. A relaxation stops, often at its first step in the second functional, once it is predicted to gain under 4 meV more in the first or 8 meV in the second, and that gain is counted. One that runs out of steps may have up to 50 meV left. The size correction (after Kumagai and Oba) uses a static permittivity of 24 to 52 by axis.", "Where Nb has a partly filled d or f shell, its levels are less sure, since its structures and spins come from semilocal functionals, and a hybrid too can misplace such a shell. Much of the conduction-band bottom lies on U, whose 5f levels r²SCAN misplaces, so the defect's levels are less sure than usual.", "This Nb has no valence electron left to give once the defect's charge is −1, so at +1 the further holes are on the host's atoms. Only the nearest neighbours are listed, so longer bonds may be left out.", "The remaining notes are on the crystal's structure and ground state.", "Where empty 5f levels set the gap, that in r²SCAN can be far narrower than a hybrid functional's, and we haven't tested it against measurement.", "With spin–orbit coupling a gap in r²SCAN is usually too narrow, so it needn't be nearer the real one than the gap without."], "caution": "Some of these results are doubtful; see the notes after them.", "structure": {"cell": {"a": 5.586, "b": 7.98, "c": 8.248}, "sites": [["Pb", "4d", 0.4947, 0.2049, 0.25], ["U", "4a", 0, 0, 0], ["O", "4c", 0.8425, 0.25, 0], ["O", "4d", 0.1357, 0.0395, 0.25], ["O", "8e", 0.2963, 0.0863, 0.5782]], "relaxed_in": "r²SCAN", "starting_structure": "a calculated one from the Materials Project"}, "values": {"host_band_gap_eV": 4.11, "stable_charges": null, "transition_levels": [{"charges": "+1/-1", "above_valence_band_eV": null, "below_conduction_band_eV": null}]}, "ground_state": {"method": "r²SCAN", "program": "our DFT code", "energy_above_hull_meV_per_atom": 0, "magnetic_order": "none"}, "notes_on_the_results": {"notes": ["VASP then ran DD-RSH-CAM on three of the defect's structures and on the perfect cell, with the atoms held. Those are the states that were stable in r²SCAN or might become so, with any other spin that lay lowest in PBEsol but that neither of the two could hold, and the hybrid hasn't tested any other charge. The valence-band top is the perfect cell's highest level, moved by r²SCAN's step from its k-point to the true top, and the gap of 4.1 eV is DD-RSH-CAM's by our DFT code. These values leave out spin–orbit coupling, which narrows the ground state's gap by 0.31 eV. DD-RSH-CAM's share of exact exchange falls from 100% at short range to 18% at long range, which is the inverse of the crystal's electronic permittivity, and is half way between at 0.4 Å. Where a band edge is made of f levels, DD-RSH-CAM's gap can be far too wide. In our tests of CeO₂ and ThO₂, whose f shells are empty, it is 5.0 and 7.3 eV, where HSE06 gives 3.6 and 6.1.", "The study in r²SCAN has these doubts. At a charge of +1, but for the move of the valence-band top to HSE06's, holes are bound hardly more deeply than in the perfect crystal, if at all, and may lie on the host. So that charge isn't counted. The charge 0 misses being stable by 0.25 eV. But its hole is taken to move with the valence-band top from r²SCAN to HSE06, which adds 0.54 eV, while those at +1 aren't, in much the same structure. So it may be stable, and its energy and levels aren't settled. Whether a charge more positive than 0 is stable isn't known, since that turns on an energy that this method can't give. The hybrid ran only on its structures, so a level beside a charge of +1 isn't settled here either.", "As the Fermi level rises through the gap, the defect's charge seems to go from +1 to −1. (+1/−1) isn't settled, and came out 0.91 eV above the valence-band top and 3.21 eV below the conduction-band bottom. It takes more than one electron at once, but there the charge 0 lies 0.04 eV higher, so near that a negative U isn't shown.", "Counting from the valence-band top, the study from r²SCAN's energies, in HSE06's gap of 3.1 eV, has (+1/−1) at 0.42 eV. That puts (+1/−1) 2.72 eV below HSE06's conduction-band bottom. Not all of that study's levels are settled.", "At a charge of −1, it has 6 O at 1.97 to 2.08 Å, where U had 6 O at 1.90 to 2.22 Å. At a charge of +1, it has 6 O at 1.88 to 2.34 Å, where U had 6 O at 1.90 to 2.22 Å, and one Pb atom has moved 1.0 Å off its site.", "At a charge of 0, DD-RSH-CAM leaves a force of 1.5 eV/Å, net of any in the perfect cell, on an atom of a localised state that misses being stable by 0.04 eV, so that state might gain up to some tenths of an eV by relaxing."]}, "run_times": {"this_property": ["Our DFT code, r²SCAN DFPT permittivity and Born charges with their ground state (24 atoms, 48 k-points, 192-point k-mesh for the field's response in a reduced basis): 4.2 min on 16 vCPUs (AMD EPYC).", "Our DFT code, RPA@r²SCAN dielectric matrix at one q-point with its ground state (24 atoms, 2 k-points, 1,534 empty bands, 150 eV screening cutoff): 88 s on 16 vCPUs (Intel Xeon).", "Our DFT code, DD-RSH-CAM single point (24 atoms, 36 k-points): 2.5 min on 16 vCPUs (AMD EPYC).", "Our DFT code, r²SCAN single point (24 atoms, 24 k-points): 27 s on 4 vCPUs (AMD EPYC).", "Our DFT code, HSE06 single point (24 atoms, 36 k-points): 97 s on 16 vCPUs (AMD EPYC).", "Our DFT code, r²SCAN single point with band energies (24 atoms, 54 k-points, bands at 4 k-points): 12 s on 4 vCPUs (AMD EPYC).", "Our DFT code, r²SCAN DFPT Γ-point phonons, permittivity and Born charges with their ground state (24 atoms, 48 k-points, 192-point k-mesh for the field's response in a reduced basis): 17 min on 16 vCPUs (AMD EPYC).", "pydefect, finite-size charge corrections, 17 runs: 2 to 3 s each on 4 vCPUs, summing to 36 s.", "Its runs, timed or not, include those on the perfect crystal, and the semilocal search for the defect's structures."]}}